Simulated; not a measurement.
{"formula": "Tm6Cu16Al7", "space_group": "Fm-3m", "property": "orbital make-up of the electronic states", "method": {"name": "r²SCAN, with Löwdin's projections of the states", "program": "our DFT code", "known_error": "In our tests on 61 crystals, our DFT code and VASP agreed within 0.05 eV on a centre and 1 point on a share nine times in ten, but another choice of orbitals often changes a share by 10 to 60% of itself, and typically moves a centre by 0.1 eV, or by 0.3 for an early metal's d and 0.7 for a metal's p."}, "notes": ["Our DFT code projects the states on free atoms' orbitals, made orthogonal by Löwdin's method, and our own script averages over energy, so counts and shares are approximate.", "A shell's centre is the mean energy of the middle 80% of its filled states, over all its element's atoms, and its marks are the means around their 10% and 90% points. Its count includes its share of the bonds, so a formally empty shell has one too.", "Energies are from the Fermi level, and states are counted down to −12 eV, or −17 for Tm 5d and Al 3p. A shell may have gaps between its marks, so its centre is a mean and needn't be a level. Weight in a distant band can pull a mark far out, and the centre too.", "Densities of states are of both spins, and are converged to about 5%, except beside narrow peaks and in dips. Those at the Fermi level are averaged over about 0.1 eV, so beside a steep edge they take in its tail.", "The rest of the states lies in shells that aren't named, such as most elements' outer s, or in no orbital, as between the atoms. Most metals' empty p shells aren't projected on, so their neighbours' counts and shares take in part of that weight.", "The d shell of Tm is wide enough to take in part of the neighbours' states, so its weight in the filled states and at the Fermi level can be too high.", "The remaining notes are on the crystal's structure and ground state.", "Tm is calculated as trivalent, with its 4f electrons held in the core, so their moment and levels are left out. Its PAW file is pslibrary's, regenerated with an added f projector that was set by agreement with VASP."], "values": {"filled_shells": {"Tm 5d": {"electrons_per_atom": 2.3, "centre_eV": -2.22, "lower_mark_eV": -5.8, "upper_mark_eV": -0.3}, "Cu 3d": {"electrons_per_atom": 9.7, "centre_eV": -3.4, "lower_mark_eV": -4.5, "upper_mark_eV": -2.5}, "Al 3p": {"electrons_per_atom": 2.8, "centre_eV": -3.05, "lower_mark_eV": -6.2, "upper_mark_eV": -0.5}}, "states_at_the_fermi_level_per_eV_per_atom": 0.45, "mean_states_per_eV_per_atom_in_ranges_from_the_fermi_level": {"−1.5 to 0 eV": 0.49, "−0.3 to 0 eV": 0.5, "0 to 0.3 eV": 0.42, "0 to 1.5 eV": 0.33}, "shares_at_the_fermi_level_percent": {"Tm 5d": 41, "Al 3p": 25, "Cu 3d": 13, "the rest": 20}, "states_at_the_fermi_level_per_eV_per_atom_of_its_element": {"Tm 5d": 0.9, "Cu 3d": 0.11, "Al 3p": 0.47}}, "structure": {"cell": {"a": 12.138}, "sites": [["Tm", "24e", 0.2878, 0, 0], ["Cu", "32f", 0.1218, 0.1218, 0.1218], ["Cu", "32f", 0.3269, 0.3269, 0.3269], ["Al", "4a", 0, 0, 0], ["Al", "24d", 0, 0.25, 0.25]], "relaxed_in": "r²SCAN", "starting_structure": "a calculated one from the Materials Project"}, "ground_state": {"method": "r²SCAN", "program": "our DFT code", "energy_above_hull_meV_per_atom": 0, "magnetic_order_without_4f_moments": "none"}, "notes_on_the_results": {"notes": ["Within 1.5 eV of the Fermi level the density of states, per eV and atom and averaged over about 0.1 eV, is highest (0.58) at −0.85 eV. Within 1.5 eV of the Fermi level it is lowest (0.20) at +0.50 eV."]}, "run_times": {"this_property": ["Our DFT code, r²SCAN single point with density of states (29 atoms, 5×5×5 k-mesh, 10×10×10 k-mesh for the density of states): 54 s on 16 vCPUs (AMD EPYC)."]}}